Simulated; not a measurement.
{"material": "amorphous SiO₂/largely crystalline HfO₂ with an oxide layer of 50% Dy and 50% Po", "family": "dipole layers between amorphous silica and largely crystalline hafnia", "design": {"dopant": "Dy", "codopant": "Po", "share": 50}, "added_cations_1e14_per_cm2": {"Dy": 3.63, "Po": 3.63}, "method": "Learned potentials made this structure. NEP89 quenched the two films, and PET-MAD relaxed them, and then, with every mass set to 25 u, melted the middle of the stack at 5000 K, held it at 3200 K for 4.5 ps, cooled it to 1400 K in 9 ps and then to 100 K, and relaxed it. r²SCAN in our DFT code at 500 eV (PAW, Γ point, dipole correction) then relaxed it for up to 12 steps, towards 0.12 eV/Å. Atoms tagged 0 stayed where the potentials put them, and those tagged 2 moved as one body. The undoped stacks' and crystalline oxides' values were calculated beforehand in our DFT code, with the same PAW files. A threshold shift is the vacuum step of a blank, which is the same stack with a layer of HfO₂, less this stack's. The learned potential is poor for open 4f shells, so it melted Y in place of Dy, and only the DFT relaxation tells the two apart. There Dy is trivalent, with its 4f electrons held in the core, so their levels are left out of the gap.", "check_against_measurements": "This method missed its check: for six elements, differences between mean shifts were 0.32 V off, where 0.25 was allowed and predicting no change gives 0.44. That supports a large change's direction, and not its size. The other quantities are unchecked. Measured with Dy alone, in other stacks: about −0.25 V from a 1 nm cap, of which an unknown share reached the interface (Van Elshocht et al., Journal of Vacuum Science and Technology B 27, 209, 2009). No measured shift was compared for Po.", "limits": "There is no silicon channel, gate metal or fixed charge, and the layer was put at the interface by hand. The potentials have no explicit long-range electrostatics. PET-MAD's energies favour large dipoles more than r²SCAN's do, so it probably exaggerates differences between layers. The slab's free faces can set its gap. The melt's height is fixed by an assumed volume for each oxide, which the added thickness mostly repeats.", "note": "This is one small glass. Its step scatters from glass to glass by 0.6 to 1.2 V, depending on the layer, so only the mean of many is a prediction. A state's shares are as our DFT code divides it among the atoms, and another division would give other shares.", "caution": "Some of these results are doubtful; see the notes after them.", "zero_of_the_shifts": "The blank only adds HfO₂ to HfO₂, which should shift nothing, yet its vacuum step lies 0.26 ± 0.05 V from that of the stack with no layer, for an unknown cause. So the zero of these shifts is unsure by about that much, and those from the blank were mostly more negative than the measured ones.", "threshold_shift_of_all_cells_V": {"mean": -0.681, "standard_error": 0.073, "cells": 126, "mean_from_the_stack_with_no_layer": -0.402}, "r2SCAN": {"vacuum_step_hafnia_less_silica_eV": -1.749, "slab_gap_eV": 3.152, "highest_filled_state_shares": {"O": 0.94, "Si": 0.04, "Hf": 0.0, "Dy": 0.01, "Po": 0.01}, "lowest_empty_state_shares": {"O": 0.47, "Si": 0.01, "Hf": 0.03, "Dy": 0.01, "Po": 0.47}, "threshold_shift_V": 0.751, "largest_force_left_eV_per_angstrom": 0.454, "dopants": {"Dy": {"effective_coordination_number": 6.09, "oxygen_bond_angstrom": 2.304, "share_of_its_oxygens_on_Si": 0.37, "share_of_its_oxygens_on_Hf": 0.58}, "Po": {"effective_coordination_number": 3.33, "oxygen_bond_angstrom": 2.055, "share_of_its_oxygens_on_Si": 0.17, "share_of_its_oxygens_on_Hf": 0.58}}, "Si_O_Si_bridges": 43, "oxygens_on_one_Si": 10, "O_O_bonds": 0}, "structure_from_the_learned_potentials": {"cell_angstrom": [10.5, 10.5, 29.0], "elements": "O O Si Si Si Si O Si O O O Si O O O O O O O O Si Si Si Si O O O O O O O Si O O O O O O Si O Si O O O Si Si Si Si O O Si Si Si O O O Si O O O O O O Si Si Si O O O O O O Hf O O O Hf O Hf O O Hf Hf O Hf O O O O Hf O Hf Hf O O O O O O O O O O O O O O O O Hf O O Hf Hf O Hf O O O O Hf Hf Hf O Hf Hf Hf Hf O O O O O O Hf O O O O Hf Hf O O Hf Dy O O Po O O O Po Dy O O Dy O Po Dy O O Po O O O O", "tags": "0100001111100111010100100100001000100110110110111110111110110001001100001121112222212221222111221122212121111112122221121212122112112221121121211111111111111111111111", "positions_angstrom": [[1.488, 1.186, 6.907], [3.646, 0.872, 10.469], [5.208, 3.607, 6.251], [2.001, 6.512, 8.472], [0.108, 1.765, 7.601], [2.524, 10.424, 6.681], [9.321, 4.253, 9.203], [6.716, 0.286, 12.277], [2.837, 9.025, 11.842], [5.163, 10.202, 12.47], [7.554, 0.177, 13.676], [10.142, 4.735, 7.901], [2.964, 9.984, 8.2], [9.024, 8.097, 10.199], [4.688, 9.349, 9.938], [4.976, 8.253, 14.577], [0.076, 7.246, 5.107], [9.932, 5.89, 11.386], [6.92, 10.474, 6.119], [6.092, 9.874, 16.325], [5.449, 0.636, 6.453], [6.545, 5.991, 6.392], [5.741, 6.684, 10.941], [3.738, 6.014, 6.116], [5.057, 3.62, 7.867], [6.566, 3.775, 10.028], [7.717, 6.801, 5.636], [5.443, 2.107, 5.774], [2.614, 6.814, 5.283], [1.752, 9.341, 5.749], [2.245, 7.431, 9.762], [5.653, 4.68, 8.93], [9.348, 0.839, 7.092], [1.266, 7.563, 7.476], [6.476, 7.766, 9.962], [9.539, 5.99, 7.08], [3.376, 6.123, 7.701], [6.891, 6.05, 11.804], [0.749, 5.111, 11.927], [9.103, 8.836, 6.222], [4.408, 6.985, 13.694], [0.15, 1.896, 9.223], [10.342, 3.314, 7.121], [0.931, 2.556, 15.009], [7.272, 3.136, 11.386], [9.23, 7.217, 6.036], [4.073, 9.944, 11.312], [6.037, 8.306, 15.832], [4.863, 5.645, 9.991], [0.669, 3.688, 11.118], [9.991, 3.088, 10.141], [4.172, 0.146, 9.078], [2.001, 7.677, 11.342], [7.413, 10.016, 10.999], [0.624, 4.795, 13.514], [0.533, 8.201, 11.791], [9.59, 7.466, 11.557], [7.96, 9.428, 8.316], [4.644, 7.229, 12.088], [8.725, 7.676, 12.888], [6.523, 4.466, 5.825], [3.907, 4.44, 5.688], [3.986, 0.092, 5.933], [7.643, 8.874, 9.841], [1.427, 7.761, 5.859], [8.323, 10.082, 6.89], [7.583, 3.854, 12.829], [2.046, 6.07, 11.78], [5.176, 6.732, 5.926], [1.083, 5.178, 8.512], [6.45, 5.825, 8.043], [5.37, 0.556, 8.073], [7.533, 1.619, 19.769], [2.782, 4.124, 16.23], [7.552, 4.033, 22.07], [2.371, 8.402, 16.536], [5.936, 9.295, 18.497], [9.337, 10.114, 16.467], [7.553, 7.814, 23.449], [0.557, 6.567, 21.868], [4.052, 4.039, 22.08], [5.803, 5.15, 22.354], [4.051, 7.817, 23.455], [5.176, 5.665, 14.229], [5.803, 10.406, 22.362], [0.553, 4.038, 22.08], [9.302, 1.268, 23.842], [0.251, 8.278, 18.722], [2.302, 1.273, 23.85], [4.052, 2.569, 23.473], [5.803, 1.27, 23.84], [0.701, 6.561, 19.665], [7.431, 6.511, 19.698], [4.13, 1.373, 14.905], [2.303, 8.965, 23.886], [2.302, 3.718, 23.893], [9.03, 2.146, 15.914], [4.098, 10.178, 18.48], [9.299, 3.713, 23.891], [0.555, 9.292, 22.07], [4.045, 1.32, 21.887], [5.661, 7.811, 19.878], [2.301, 6.523, 23.833], [9.338, 5.807, 20.136], [7.551, 1.315, 21.884], [9.253, 0.165, 20.211], [2.268, 2.66, 19.915], [5.802, 5.267, 20.213], [7.879, 8.19, 18.716], [5.728, 3.939, 18.347], [7.45, 0.247, 18.255], [4.04, 6.568, 21.869], [9.238, 9.598, 18.406], [0.554, 7.815, 23.454], [5.805, 8.961, 23.881], [2.303, 10.411, 22.367], [7.553, 9.288, 22.063], [0.477, 0.295, 18.318], [10.477, 7.476, 15.173], [4.051, 9.292, 22.07], [2.147, 9.493, 18.411], [0.552, 2.568, 23.474], [4.053, 1.37, 19.747], [9.304, 6.518, 23.822], [0.489, 1.703, 19.788], [9.302, 5.149, 22.354], [2.302, 5.155, 22.358], [4.102, 6.547, 19.769], [7.331, 2.692, 17.921], [5.806, 3.715, 23.892], [0.778, 5.404, 18.024], [2.247, 0.123, 20.2], [5.801, 6.521, 23.82], [0.554, 1.32, 21.887], [7.552, 2.566, 23.47], [2.308, 5.322, 20.204], [5.845, 0.145, 20.249], [9.301, 8.958, 23.88], [9.269, 2.756, 19.709], [0.351, 1.141, 16.319], [9.304, 10.405, 22.363], [2.583, 7.787, 19.427], [7.551, 6.562, 21.866], [2.386, 3.945, 18.285], [7.496, 5.887, 13.805], [0.673, 2.738, 17.823], [4.053, 2.637, 18.157], [9.756, 3.25, 14.079], [2.801, 7.093, 14.03], [7.394, 5.263, 18.151], [2.311, 0.433, 16.741], [1.629, 6.625, 15.701], [9.188, 3.99, 17.562], [5.715, 3.375, 16.094], [6.415, 1.812, 11.8], [6.973, 1.35, 16.11], [7.448, 7.759, 15.274], [4.098, 3.464, 14.87], [9.16, 9.093, 14.479], [0.826, 10.359, 14.66], [5.78, 2.662, 19.963], [2.87, 10.089, 14.989], [8.757, 2.519, 10.988], [8.996, 4.697, 15.3], [4.073, 5.25, 18.25], [5.479, 7.7, 17.231]]}, "structure_after_r2SCAN": {"cell_angstrom": [10.5, 10.5, 29.0], "elements": "O O Si Si Si Si O Si O O O Si O O O O O O O O Si Si Si Si O O O O O O O Si O O O O O O Si O Si O O O Si Si Si Si O O Si Si Si O O O Si O O O O O O Si Si Si O O O O O O Hf O O O Hf O Hf O O Hf Hf O Hf O O O O Hf O Hf Hf O O O O O O O O O O O O O O O O Hf O O Hf Hf O Hf O O O O Hf Hf Hf O Hf Hf Hf Hf O O O O O O Hf O O O O Hf Hf O O Hf Dy O O Po O O O Po Dy O O Dy O Po Dy O O Po O O O O", "tags": "0100001111100111010100100100001000100110110110111110111110110001001100001121112222212221222111221122212121111112122221121212122112112221121121211111111111111111111111", "positions_angstrom": [[1.488, 1.186, 6.907], [3.651, 0.854, 10.48], [5.208, 3.607, 6.251], [2.001, 6.512, 8.472], [0.108, 1.765, 7.601], [2.524, 10.424, 6.681], [9.327, 4.238, 9.206], [6.705, 0.23, 12.187], [2.781, 9.032, 11.834], [5.192, 10.093, 12.404], [7.512, 0.184, 13.605], [10.142, 4.735, 7.901], [2.964, 9.984, 8.2], [9.028, 7.971, 10.095], [4.657, 9.317, 9.911], [4.78, 8.176, 14.383], [0.076, 7.246, 5.107], [9.902, 5.773, 11.379], [6.92, 10.474, 6.119], [5.876, 9.751, 16.123], [5.449, 0.636, 6.453], [6.545, 5.991, 6.392], [5.673, 6.663, 10.874], [3.738, 6.014, 6.116], [5.057, 3.62, 7.867], [6.56, 3.76, 9.996], [7.717, 6.801, 5.636], [5.443, 2.107, 5.774], [2.614, 6.814, 5.283], [1.752, 9.341, 5.749], [2.259, 7.48, 9.729], [5.653, 4.68, 8.93], [9.348, 0.839, 7.092], [1.266, 7.563, 7.476], [6.456, 7.748, 9.939], [9.539, 5.99, 7.08], [3.376, 6.123, 7.701], [6.776, 5.961, 11.736], [0.765, 5.046, 11.876], [9.103, 8.836, 6.222], [4.263, 6.862, 13.553], [0.136, 1.867, 9.221], [10.342, 3.314, 7.121], [0.855, 2.377, 14.748], [7.224, 3.078, 11.337], [9.23, 7.217, 6.036], [4.053, 9.911, 11.288], [5.852, 8.202, 15.61], [4.803, 5.618, 9.94], [0.661, 3.599, 11.123], [9.972, 3.053, 10.126], [4.172, 0.146, 9.078], [2.0, 7.634, 11.311], [7.483, 9.944, 10.976], [0.695, 4.771, 13.475], [0.502, 8.083, 11.766], [9.56, 7.353, 11.474], [7.96, 9.428, 8.316], [4.517, 7.183, 11.957], [8.603, 7.573, 12.726], [6.523, 4.466, 5.825], [3.907, 4.44, 5.688], [3.986, 0.092, 5.933], [7.661, 8.811, 9.803], [1.427, 7.761, 5.859], [8.323, 10.082, 6.89], [7.474, 3.753, 12.799], [2.041, 5.985, 11.606], [5.176, 6.732, 5.926], [1.083, 5.178, 8.512], [6.45, 5.825, 8.043], [5.37, 0.556, 8.073], [7.375, 1.4, 19.514], [2.653, 3.904, 15.97], [7.368, 3.742, 21.774], [2.164, 8.117, 16.323], [5.756, 9.086, 18.261], [9.058, 10.102, 16.213], [7.369, 7.522, 23.153], [0.373, 6.276, 21.572], [3.868, 3.747, 21.784], [5.619, 4.858, 22.058], [3.866, 7.525, 23.159], [5.066, 5.576, 14.085], [5.619, 10.114, 22.066], [0.368, 3.746, 21.784], [9.118, 0.977, 23.546], [0.048, 8.04, 18.442], [2.117, 0.981, 23.553], [3.868, 2.277, 23.177], [5.618, 0.979, 23.544], [0.53, 6.328, 19.372], [7.233, 6.273, 19.391], [3.615, 1.166, 14.343], [2.118, 8.674, 23.59], [2.118, 3.426, 23.597], [8.967, 2.145, 15.694], [3.896, 9.921, 18.234], [9.115, 3.422, 23.595], [0.371, 9.0, 21.774], [3.861, 1.028, 21.59], [5.477, 7.557, 19.604], [2.117, 6.231, 23.537], [9.151, 5.529, 19.77], [7.367, 1.024, 21.588], [9.09, -0.106, 19.926], [2.109, 2.405, 19.661], [5.624, 5.001, 19.918], [7.701, 7.976, 18.457], [5.553, 3.667, 18.055], [7.278, 0.035, 18.023], [3.856, 6.276, 21.573], [9.056, 9.386, 18.132], [0.37, 7.524, 23.158], [5.62, 8.67, 23.585], [2.118, 10.12, 22.071], [7.368, 8.996, 21.767], [0.305, 0.052, 18.015], [10.332, 7.386, 14.994], [3.867, 9.001, 21.774], [1.959, 9.219, 18.102], [0.368, 2.277, 23.178], [3.862, 1.107, 19.468], [9.12, 6.227, 23.525], [0.348, 1.43, 19.521], [9.118, 4.857, 22.057], [2.118, 4.864, 22.062], [3.924, 6.296, 19.48], [7.222, 2.499, 17.685], [5.621, 3.423, 23.596], [0.637, 5.205, 17.713], [2.038, -0.133, 19.917], [5.616, 6.23, 23.524], [0.37, 1.029, 21.591], [7.368, 2.275, 23.174], [2.129, 5.051, 19.898], [5.662, -0.111, 19.978], [9.117, 8.667, 23.583], [9.127, 2.498, 19.478], [0.208, 1.012, 16.072], [9.12, 10.114, 22.067], [2.384, 7.524, 19.161], [7.367, 6.27, 21.57], [2.233, 3.707, 18.032], [7.375, 5.805, 13.728], [0.524, 2.525, 17.586], [3.863, 2.384, 17.888], [9.708, 3.237, 13.939], [2.654, 6.952, 13.852], [7.159, 5.066, 17.824], [2.151, 0.198, 16.453], [1.408, 6.38, 15.448], [9.04, 3.859, 17.394], [5.509, 2.945, 15.807], [6.37, 1.726, 11.658], [7.02, 1.097, 15.892], [7.281, 7.705, 15.058], [3.881, 3.19, 14.6], [9.072, 8.99, 14.275], [0.579, 10.212, 14.39], [5.601, 2.402, 19.673], [2.594, 9.881, 14.675], [8.737, 2.496, 10.978], [9.006, 4.68, 15.172], [3.92, 5.009, 17.96], [5.308, 7.514, 16.97]]}, "notes_on_the_results": {"known_limit": "Where our DFT code holds a lanthanide's 4f shell in the core, it uses pslibrary's PAW files with an added f projector. That projector was set by agreement with VASP, so a repeat in VASP isn't wholly independent. "}, "run_times": ["melt and quench of 2 cells with the learned potential PET-MAD, 64 runs (166 atoms): 2,064 to 7,037 s each on 4 vCPUs (AMD EPYC, Intel Xeon).", "r²SCAN relaxation in our DFT code, 128 runs (166 atoms): 518 to 2,985 s each on 16 vCPUs (AMD EPYC, Intel Xeon).", "HSE06 single point in our DFT code, 4 runs (166 atoms): 875 to 1,582 s each on 16 vCPUs (AMD EPYC, Intel Xeon)."]}